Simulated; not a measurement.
{"formula": "Cs2TaI6", "space_group": "Fm-3m", "property": "relaxed structure and formation energy", "method": {"name": "r²SCAN+rVV10", "program": "our DFT code"}, "notes": ["A learned potential took the relaxation's first steps, and DFT finished it. No distortion of lower symmetry was looked for, except any that an order of spins or orbitals brings, so the crystal may be unstable against one.", "The values with spin–orbit coupling rest on a further run, with no atom moved and the spins started along c. All the others leave it out. In our tests on six compounds, our DFT code and VASP differed by 0.01 eV per atom on average in the coupling's effect on the formation energy.", "The hull is built from a list of measured and predicted phases of these elements, in the same method. Most of those were relaxed by a learned potential and then loosely by DFT, which in a few left the potential's cell as it was.", "In our tests the cohesive energies of 22 transition metals missed by 0.4 eV per atom on average, and a compound carries its elements' errors in proportion.", "The formation energy is relative to bcc Cs, bcc Ta and solid I₂.", "Our list of phases has no other structure of this formula, so none was compared.", "Without a U, the gap in r²SCAN+rVV10 of a compound with moments on an open d shell can be several times too narrow.", "The magnetic orders were compared without spin–orbit coupling, which is strong on Ta, and can change which is lowest.", "r²SCAN+rVV10 can choose the wrong magnetic order, or give one to a crystal that really has none."], "caution": "Some of these results are doubtful; see the notes after them.", "structure": {"cell": {"a": 11.474}, "sites": [["Cs", "8c", 0.25, 0.25, 0.25], ["Ta", "4a", 0, 0, 0], ["I", "24e", 0.2436, 0, 0]], "relaxed_in": "r²SCAN+rVV10", "before_relaxation": {"source": "a calculated one, made by putting other elements into a structure from the Materials Project or the Crystallography Open Database and relaxing it with the learned potential PET-OMat", "space_group": "Fm-3m", "cell": {"a": 11.889}, "sites": [["Cs", "8c", 0.25, 0.25, 0.25], ["Ta", "4a", 0, 0, 0], ["I", "24e", 0.2364, 0, 0]]}}, "values": {"formation_energy_eV_per_atom": -1.132, "energy_above_hull_meV_per_atom": 0, "cohesive_energy_eV_per_atom": 3.2, "band_gap_eV": 0.22, "gap_is_direct": false, "least_direct_gap_eV": 0.45, "density_g_per_cm3": 5.31, "volume_Å3_per_atom": 41.97, "magnetic_order": "ferromagnetic", "kind_of_order_is_decided_in_this_method": true, "net_moment_μB_per_formula_unit": 1.0, "formation_energy_with_spin_orbit_eV_per_atom": -1.12, "band_gap_with_spin_orbit_eV": 0.16, "dimensions_of_bonding": 3, "is_polar": false, "nearest_neighbours_Å": {"Ta–I": 2.8, "Cs–I": 4.06}, "neighbours": {"Cs": "12 I at 4.06 Å [CsI₁₂ cuboctahedron]", "Ta": "6 I at 2.80 Å [TaI₆ octahedron]", "I": "1 Ta at 2.80 Å and 4 Cs at 4.06 Å"}, "lowest_mixture_of_other_formulas": [{"formula": "CsTaI6", "space_group": "C2/c", "share_of_atoms": 0.556, "formation_energy_eV_per_atom": -0.877, "structure_is_from": "the Materials Project"}, {"formula": "CsI", "space_group": "Pm-3m", "share_of_atoms": 0.306, "formation_energy_eV_per_atom": -1.802, "structure_is_from": "the Materials Project"}, {"formula": "Ta3I7", "space_group": "Cmce", "share_of_atoms": 0.139, "formation_energy_eV_per_atom": -0.549, "structure_is_from": "the Materials Project"}], "energy_above_that_mixture_meV_per_atom": -18}, "notes_on_the_results": {"notes": ["The relaxed crystal is itself among the listed phases, one built by analogy with a form of Cs₂TaCl₆.", "A distortion to a lower symmetry strains the crystal by up to 0.5%, which is averaged out in the structure that is given.", "The band gap is indirect, from a point near k = (0.92, 0.5, 0) to Γ. Both edges of the gap belong to the majority spin. The least direct gap within one spin lies at a point near k = (0.59, 0.31, 0.31). Here k is in the reciprocal axes of the conventional cell.", "Spin–orbit coupling changes the gap by at most a third, and on average narrows the direct gaps by under a third of the least one, so the bands are taken not to be inverted by it."], "on_the_method": {"known_error": "On compounds with a large volume per atom in our tests, it missed measured formation enthalpies by 0.06 eV per atom and volumes by 1.7% on average. Its competing phases and elements may have used any of our builds. Put on one zero, their energies agreed within 0.13 meV per atom in nine of ten, but about one magnetic run in fifty ended in another state."}}, "run_times": {"relaxation_and_ground_state": ["The learned potential PET-MAD, first guess at the structure, which DFT may not use (9 atoms): 9 s on 4 vCPUs (Intel Xeon).", "Our DFT code, r²SCAN+rVV10 single point, 9 runs (9 atoms): from 11 s (4×4×4 k-mesh, light settings) to 25 s (4×4×4 k-mesh, spin-polarised, light settings) on 4 vCPUs (Intel Xeon), summing to 2.5 min.", "Our DFT code, r²SCAN+rVV10 single point, 5 runs (18 atoms, spin-polarised): from 6 s (32 k-points, light settings) to 32 s (64 k-points) on 16 vCPUs, summing to 79 s.", "Our DFT code, r²SCAN+rVV10 relaxation, 6 runs (spin-polarised): from 11 s (18 atoms, 64 k-points, 2 steps) to 20 s (18 atoms, 64 k-points, 6 steps) on 16 vCPUs, summing to 97 s.", "Our DFT code, r²SCAN+rVV10 single point with band energies, 3 runs (9 atoms, 5×5×5 k-mesh, spin-polarised): from 12 s (bands at 29 k-points) to 29 s (bands at 61 k-points) on 16 vCPUs, summing to 57 s.", "Our DFT code, r²SCAN+rVV10 single point with band energies (9 atoms, 3×3×3 k-mesh, bands at 13 k-points, spin-polarised): 29 s on 4 vCPUs (Intel Xeon).", "Our DFT code, r²SCAN+rVV10+SOC single point with band energies, 2 runs (9 atoms, 3×3×3 k-mesh): 19 s (with a search for the band edges over many further k-points) and 33 s (bands at 13 k-points) on 16 vCPUs.", "Together these used 88 vCPU-minutes."]}}